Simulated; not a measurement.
{"material": "amorphous SiO₂/largely crystalline HfO₂ with an oxide layer of 50% Ba and 50% Ta", "family": "dipole layers between amorphous silica and largely crystalline hafnia", "design": {"dopant": "Ta", "codopant": "Ba", "share": 50}, "added_cations_1e14_per_cm2": {"Ba": 3.63, "Ta": 3.63}, "method": "Learned potentials made this structure. NEP89 quenched the two films, and PET-MAD relaxed them, and then, with every mass set to 25 u, melted the middle of the stack at 5000 K, held it at 3200 K for 4.5 ps, cooled it to 1400 K in 9 ps and then to 100 K, and relaxed it. r²SCAN at 500 eV (PAW, Γ point, dipole correction) then relaxed it for up to 12 steps, towards 0.12 eV/Å. Atoms tagged 0 stayed where the potentials put them, and those tagged 2 moved as one body. The undoped stacks' and crystalline oxides' values were calculated beforehand in the DFT code, with the same PAW files. A threshold shift is the vacuum step of a blank, which is the same stack with a layer of HfO₂, less this stack's.", "check_against_measurements": "This method missed its check: for six elements, differences between mean shifts were 0.32 V off, where 0.25 was allowed and predicting no change gives 0.44. That supports a large change's direction, and not its size. The other quantities are unchecked. No measured shift was compared for Ba.", "limits": "There is no silicon channel, gate metal or fixed charge, and the layer was put at the interface by hand. The potentials have no explicit long-range electrostatics. PET-MAD's energies favour large dipoles more than r²SCAN's do, so it probably exaggerates differences between layers. The slab's free faces can set its gap. The melt's height is fixed by an assumed volume for each oxide, which the added thickness mostly repeats.", "note": "This is one small glass. Its step scatters from glass to glass by 0.6 to 1.2 V, depending on the layer, so only the mean of many is a prediction. A state's shares are as the DFT code divides it among the atoms, and another division would give other shares.", "zero_of_the_shifts": "The blank only adds HfO₂ to HfO₂, which should shift nothing, yet its vacuum step lies 0.26 ± 0.05 V from that of the stack with no layer, for an unknown cause. So the zero of these shifts is unsure by about that much, and those from the blank were mostly more negative than the measured ones.", "threshold_shift_of_all_cells_V": {"mean": -0.731, "standard_error": 0.082, "cells": 128, "mean_from_the_stack_with_no_layer": -0.466}, "r2SCAN": {"vacuum_step_hafnia_less_silica_eV": -1.304, "slab_gap_eV": 3.842, "highest_filled_state_shares": {"Si": 0.01, "O": 0.95, "Hf": 0.03, "Ba": 0.0, "Ta": 0.0}, "lowest_empty_state_shares": {"Si": 0.0, "O": 0.36, "Hf": 0.23, "Ba": 0.0, "Ta": 0.4}, "threshold_shift_V": -0.838, "largest_force_left_eV_per_angstrom": 0.103, "dopants": {"Ba": {"effective_coordination_number": 5.38, "oxygen_bond_angstrom": 2.702, "share_of_its_oxygens_on_Si": 0.28, "share_of_its_oxygens_on_Hf": 0.67}, "Ta": {"effective_coordination_number": 4.58, "oxygen_bond_angstrom": 1.9, "share_of_its_oxygens_on_Si": 0.15, "share_of_its_oxygens_on_Hf": 0.75}}, "Si_O_Si_bridges": 44, "oxygens_on_one_Si": 8, "O_O_bonds": 0}, "structure_from_the_learned_potentials": {"cell_angstrom": [10.5, 10.5, 30.0], "elements": "Si Si O O O Si O Si Si O O Si O O Si O O O O O O Si O O Si Si Si Si O O O Si O O O O Si O Si O O O O O Si O O O Si O O Si O Si O O Si O O O Si O Si O O O O O Si O Si O Hf O Hf O O O O O O O O O Hf Hf Hf Hf O O O O O O O Hf Hf Hf O O O O O Hf Hf O O O O Hf O Hf O O O Hf O Hf Hf O Hf O O Hf O O O O Hf Hf Hf O Hf O O O O O Hf O Hf O O O Ba Ba O O O O O O Ta Ba O O O O O Ta Ta O O Ba O Ta", "tags": "1101001110111000010010110100001001100010000000110111110001011111001110111111111111212121212221121122212222212222121221221212122121211121211112221111111111111111111111", "positions_angstrom": [[10.063, 4.409, 12.381], [5.775, 7.551, 9.627], [6.332, 1.3, 5.325], [4.099, 4.706, 12.286], [5.314, 8.679, 8.533], [4.929, 1.329, 6.179], [4.42, 2.038, 11.953], [7.648, 3.55, 10.598], [2.555, 8.668, 12.566], [9.841, 3.925, 7.052], [6.09, 3.871, 10.868], [9.432, 1.091, 14.57], [10.229, 1.016, 10.779], [1.359, 10.039, 5.572], [8.41, 9.022, 7.519], [3.289, 8.158, 5.752], [5.456, 6.79, 6.548], [8.544, 4.204, 11.774], [3.045, 9.826, 7.765], [9.927, 9.384, 7.09], [4.631, 6.538, 10.067], [8.284, 3.799, 7.514], [2.25, 1.577, 10.595], [9.493, 9.985, 14.541], [10.483, 0.13, 6.217], [10.399, 7.394, 12.144], [7.74, 1.018, 6.1], [6.879, 6.454, 7.243], [4.402, 2.863, 6.259], [0.426, 1.409, 7.087], [3.662, 7.525, 12.096], [3.821, 6.833, 6.531], [3.861, 0.31, 5.489], [2.709, 7.274, 16.522], [10.001, 4.327, 14.0], [8.003, 7.577, 6.914], [0.567, 2.962, 7.478], [3.082, 6.84, 8.009], [0.784, 2.237, 10.53], [7.867, 2.301, 7.086], [8.279, 9.181, 9.111], [9.19, 0.723, 5.346], [6.716, 6.516, 8.862], [3.444, 5.372, 5.905], [4.472, 10.071, 8.538], [1.948, 3.514, 6.904], [9.04, 1.589, 13.074], [4.335, 0.087, 10.054], [2.856, 9.693, 6.134], [0.575, 3.308, 11.724], [7.794, 1.948, 10.727], [3.476, 5.81, 9.201], [6.552, 8.22, 10.874], [8.816, 1.052, 11.575], [8.104, 3.951, 9.106], [0.556, 2.949, 9.097], [3.469, 4.04, 6.854], [1.174, 8.36, 11.754], [7.447, 10.14, 6.881], [8.19, 1.565, 15.543], [5.202, 3.497, 12.182], [3.164, 10.167, 12.278], [3.09, 5.935, 11.947], [2.467, 8.519, 14.171], [3.98, 4.497, 8.359], [5.157, 0.792, 7.713], [2.456, 5.595, 10.438], [8.088, 10.122, 11.65], [3.547, 0.874, 11.233], [7.414, 4.981, 6.818], [8.055, 8.847, 10.678], [9.157, 7.861, 11.232], [7.44, 6.341, 20.499], [2.425, 5.276, 20.426], [7.699, 1.281, 20.542], [7.636, 7.625, 15.12], [1.826, 4.936, 15.442], [9.264, 5.343, 20.578], [7.511, 7.614, 18.92], [1.997, 0.256, 20.278], [5.633, 5.16, 20.579], [9.309, 2.562, 21.049], [2.286, 9.502, 24.666], [5.795, 7.785, 20.966], [2.284, 2.818, 23.141], [9.261, 3.993, 19.002], [5.783, 8.067, 23.146], [9.08, 8.882, 19.253], [4.034, 6.663, 22.66], [7.65, 2.456, 18.952], [9.285, 9.498, 24.671], [7.533, 9.185, 22.854], [2.283, 1.442, 24.613], [9.185, 7.824, 21.034], [7.426, 4.973, 18.837], [4.036, 0.152, 24.238], [2.213, 3.795, 18.947], [0.434, 3.604, 15.867], [2.284, 6.692, 24.616], [0.534, 9.185, 22.85], [0.537, 6.664, 22.659], [4.478, 10.262, 19.514], [0.534, 3.935, 22.848], [5.784, 2.819, 23.141], [7.535, 0.151, 24.239], [2.282, 4.25, 24.667], [7.532, 6.665, 22.66], [0.562, 5.069, 18.847], [4.033, 1.414, 22.657], [7.534, 5.402, 24.239], [0.536, 1.413, 22.655], [9.284, 2.818, 23.14], [0.357, 7.934, 19.085], [5.785, 4.246, 24.67], [5.837, 2.277, 20.864], [4.034, 5.402, 24.241], [7.535, 1.414, 22.656], [5.839, 8.918, 18.93], [0.535, 5.401, 24.238], [9.285, 6.689, 24.613], [3.866, 1.276, 20.543], [4.035, 3.936, 22.852], [2.297, 7.724, 21.068], [9.284, 8.068, 23.145], [1.963, 3.068, 17.106], [4.037, 9.188, 22.849], [9.284, 1.438, 24.609], [0.454, 2.515, 19.1], [2.285, 8.068, 23.143], [5.821, 3.694, 19.083], [0.535, 0.152, 24.237], [5.902, 3.031, 17.025], [3.985, 6.512, 20.607], [5.04, 5.803, 15.589], [5.784, 9.496, 24.675], [6.539, 10.468, 17.667], [9.285, 4.248, 24.668], [2.204, 2.648, 21.005], [1.481, 6.778, 14.878], [9.17, 9.232, 17.226], [0.61, 6.494, 20.439], [5.785, 1.436, 24.608], [7.535, 3.936, 22.851], [5.781, 6.687, 24.616], [2.208, 9.329, 18.126], [3.886, 3.356, 15.217], [4.143, 7.593, 18.941], [5.402, 8.188, 16.971], [0.288, 1.752, 15.105], [5.31, 0.793, 15.285], [9.706, 0.192, 20.075], [9.365, 4.001, 16.974], [4.329, 6.601, 17.087], [5.369, 8.762, 14.4], [7.316, 9.943, 20.037], [10.234, 7.524, 13.755], [10.439, 7.068, 16.165], [2.015, 5.94, 13.112], [4.172, 5.004, 18.242], [6.552, 1.337, 16.479], [9.243, 8.365, 15.547], [3.973, 2.611, 19.098], [10.444, 5.841, 11.74], [7.533, 4.864, 15.088], [5.963, 3.454, 13.571], [0.559, 1.417, 20.608]]}, "structure_after_r2SCAN": {"cell_angstrom": [10.5, 10.5, 30.0], "elements": "Si Si O O O Si O Si Si O O Si O O Si O O O O O O Si O O Si Si Si Si O O O Si O O O O Si O Si O O O O O Si O O O Si O O Si O Si O O Si O O O Si O Si O O O O O Si O Si O Hf O Hf O O O O O O O O O Hf Hf Hf Hf O O O O O O O Hf Hf Hf O O O O O Hf Hf O O O O Hf O Hf O O O Hf O Hf Hf O Hf O O Hf O O O O Hf Hf Hf O Hf O O O O O Hf O Hf O O O Ba Ba O O O O O O Ta Ba O O O O O Ta Ta O O Ba O Ta", "tags": "1101001110111000010010110100001001100010000000110111110001011111001110111111111111212121212221121122212222212222121221221212122121211121211112221111111111111111111111", "positions_angstrom": [[9.983, 4.38, 12.347], [5.752, 7.538, 9.617], [6.332, 1.3, 5.325], [4.046, 4.684, 12.242], [5.314, 8.679, 8.533], [4.929, 1.329, 6.179], [4.289, 2.02, 11.899], [7.564, 3.521, 10.563], [2.459, 8.62, 12.528], [9.841, 3.925, 7.052], [6.008, 3.86, 10.812], [9.234, 0.988, 14.568], [10.092, 1.05, 10.773], [1.359, 10.039, 5.572], [8.41, 9.022, 7.519], [3.289, 8.158, 5.752], [5.456, 6.79, 6.548], [8.468, 4.137, 11.753], [3.045, 9.826, 7.765], [9.927, 9.384, 7.09], [4.611, 6.526, 10.06], [8.284, 3.799, 7.514], [2.133, 1.484, 10.576], [9.399, 9.887, 14.536], [10.483, 0.13, 6.217], [10.326, 7.336, 12.08], [7.74, 1.018, 6.1], [6.879, 6.454, 7.243], [4.402, 2.863, 6.259], [0.426, 1.409, 7.087], [3.581, 7.478, 12.084], [3.821, 6.833, 6.531], [3.861, 0.31, 5.489], [2.639, 7.157, 16.363], [9.902, 4.344, 13.966], [8.003, 7.577, 6.914], [0.567, 2.962, 7.478], [3.082, 6.84, 8.009], [0.703, 2.214, 10.528], [7.867, 2.301, 7.086], [8.279, 9.181, 9.111], [9.19, 0.723, 5.346], [6.716, 6.516, 8.862], [3.444, 5.372, 5.905], [4.472, 10.071, 8.538], [1.948, 3.514, 6.904], [8.825, 1.539, 13.094], [4.29, 0.064, 10.052], [2.856, 9.693, 6.134], [0.523, 3.272, 11.741], [7.651, 1.915, 10.697], [3.461, 5.803, 9.192], [6.505, 8.205, 10.868], [8.679, 1.045, 11.57], [8.104, 3.951, 9.106], [0.556, 2.949, 9.097], [3.469, 4.04, 6.854], [1.102, 8.296, 11.686], [7.447, 10.14, 6.881], [8.002, 1.346, 15.592], [5.115, 3.452, 12.116], [3.068, 10.123, 12.257], [3.022, 5.892, 11.913], [2.332, 8.442, 14.121], [3.98, 4.497, 8.359], [5.157, 0.792, 7.713], [2.412, 5.579, 10.396], [8.02, 10.089, 11.638], [3.45, 0.823, 11.205], [7.414, 4.981, 6.818], [8.003, 8.828, 10.663], [9.08, 7.811, 11.195], [7.106, 5.945, 20.436], [2.093, 4.895, 20.359], [7.346, 0.905, 20.438], [7.523, 7.445, 14.964], [1.701, 4.821, 15.442], [8.923, 4.938, 20.501], [7.2, 7.221, 18.872], [1.648, -0.109, 20.215], [5.294, 4.779, 20.549], [8.945, 2.174, 20.953], [1.922, 9.084, 24.582], [5.442, 7.403, 20.883], [1.92, 2.4, 23.057], [8.921, 3.623, 18.897], [5.419, 7.649, 23.063], [8.744, 8.495, 19.182], [3.67, 6.246, 22.577], [7.317, 2.015, 18.786], [8.921, 9.08, 24.587], [7.17, 8.768, 22.77], [1.919, 1.024, 24.529], [8.842, 7.424, 20.966], [7.081, 4.568, 18.794], [3.672, -0.265, 24.154], [1.857, 3.414, 18.917], [0.232, 3.537, 15.824], [1.92, 6.274, 24.532], [0.17, 8.767, 22.767], [0.173, 6.246, 22.576], [4.138, 9.878, 19.469], [0.17, 3.517, 22.764], [5.42, 2.401, 23.057], [7.171, -0.267, 24.155], [1.918, 3.832, 24.584], [7.169, 6.248, 22.576], [0.224, 4.696, 18.791], [3.669, 0.996, 22.573], [7.171, 4.984, 24.156], [0.173, 0.996, 22.571], [8.92, 2.4, 23.057], [-0.015, 7.511, 19.009], [5.422, 3.829, 24.586], [5.497, 1.898, 20.775], [3.67, 4.984, 24.158], [7.172, 0.996, 22.572], [5.518, 8.547, 18.877], [0.171, 4.983, 24.155], [8.921, 6.271, 24.53], [3.516, 0.889, 20.463], [3.671, 3.518, 22.769], [1.948, 7.339, 20.973], [8.92, 7.65, 23.061], [1.702, 2.857, 17.03], [3.674, 8.77, 22.766], [8.92, 1.02, 24.526], [0.104, 2.128, 18.987], [1.922, 7.65, 23.06], [5.447, 3.341, 19.029], [0.171, -0.265, 24.153], [5.552, 2.744, 16.974], [3.651, 6.139, 20.5], [4.804, 5.402, 15.531], [5.42, 9.078, 24.591], [6.104, 10.128, 17.588], [8.921, 3.83, 24.584], [1.829, 2.275, 20.927], [1.366, 6.654, 14.813], [8.845, 8.987, 17.176], [0.258, 6.099, 20.377], [5.422, 1.018, 24.524], [7.171, 3.518, 22.767], [5.418, 6.269, 24.532], [1.837, 8.904, 18.116], [3.661, 3.015, 15.055], [3.798, 7.26, 18.84], [5.339, 7.667, 16.959], [0.085, 1.718, 15.028], [5.207, 0.609, 15.186], [9.362, -0.196, 19.996], [9.09, 3.796, 16.893], [4.108, 6.231, 17.014], [5.196, 8.569, 14.467], [6.986, 9.561, 19.958], [10.148, 7.441, 13.689], [10.365, 7.022, 16.128], [1.928, 5.847, 13.053], [3.899, 4.692, 18.246], [6.346, 1.088, 16.512], [9.091, 8.228, 15.46], [3.613, 2.236, 19.032], [10.367, 5.786, 11.658], [7.325, 4.708, 15.041], [5.86, 3.334, 13.502], [0.199, 1.042, 20.521]]}, "run_times": ["melt and quench of 2 cells with the learned potential PET-MAD, 64 runs (166 atoms): 1,967 to 9,373 s each on 4 vCPUs (AMD EPYC, Intel Xeon).", "r²SCAN relaxation, 128 runs (166 atoms): 128 to 1,095 s each on 16 vCPUs (AMD EPYC, Intel Xeon).", "HSE06 single point, 4 runs (166 atoms): 546 to 1,048 s each on 16 vCPUs (AMD EPYC, Intel Xeon)."]}